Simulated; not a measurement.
{"formula": "Ta2W2O11", "space_group": "R-3m", "property": "infrared spectrum", "method": {"name": "r²SCAN+rVV10, from the harmonic vibrations at Γ and the Born charges, with the response to a field in r²SCAN", "program": "dft", "known_error": "In our tests of r²SCAN on 200 measured infrared and Raman lines of 41 crystals, half of the frequencies were within 1.6% and nine in ten within 7%, soft ones worst, but no intensity was compared with a measurement."}, "notes": ["By symmetry, the optical modes are 5A1g + 6Eg, seen in Raman spectra alone; 6A2u + 8Eu, seen in infrared spectra alone; and 2A1u + A2g, seen in neither.", "The values leave out spin–orbit coupling.", "The remaining notes are on the crystal's structure and ground state.", "In a wide-gap oxide of Ti, V, Nb, Ta, Mo or W, the gap in r²SCAN+rVV10 is typically 0 to 15% below the measured edge of absorption, by our tests.", "With spin–orbit coupling a gap in r²SCAN+rVV10 is usually too narrow, so it needn't be nearer the real one than the gap without."], "caution": "Some of these results are doubtful; see the notes after them.", "values": {"infrared_active_lines": 14, "strongest_line_cm-1": 631, "its_intensity_km_per_mol": 8908, "total_intensity_km_per_mol": 25210, "highest_polar_longitudinal_frequency_cm-1": 1079, "lines": [{"frequency_cm-1": -23, "symmetry": "Eu (⊥ c)", "relative_intensity": 0, "raman_active": false, "kinetic_energy": "O 80%"}, {"frequency_cm-1": 143, "symmetry": "Eu (⊥ c)", "relative_intensity": 37, "raman_active": false, "kinetic_energy": "Ta 46%, O 39%"}, {"frequency_cm-1": 272, "symmetry": "Eu (⊥ c)", "relative_intensity": 14, "raman_active": false, "kinetic_energy": "O 95%"}, {"frequency_cm-1": 315, "symmetry": "A2u (∥ c)", "relative_intensity": 12, "raman_active": false, "kinetic_energy": "O 84%"}, {"frequency_cm-1": 631, "symmetry": "Eu (⊥ c)", "relative_intensity": 100, "raman_active": false, "kinetic_energy": "O 99%"}, {"frequency_cm-1": 787, "symmetry": "Eu (⊥ c)", "relative_intensity": 67, "raman_active": false, "kinetic_energy": "O 91%", "motion": "stretches W–O"}, {"frequency_cm-1": 842, "symmetry": "A2u (∥ c)", "relative_intensity": 50, "raman_active": false, "kinetic_energy": "O 94%", "motion": "stretches W–O"}, {"frequency_cm-1": 1078, "symmetry": "A2u (∥ c)", "relative_intensity": 0, "raman_active": false, "kinetic_energy": "O 100%", "motion": "stretches W–O"}], "all_absorbing_lines_cm-1": [-23, 143, 165, 169, 272, 315, 319, 384, 386, 631, 787, 842, 1008, 1078], "their_relative_intensities": [0, 37, 0, 1, 14, 12, 1, 0, 0, 100, 67, 50, 0, 0]}, "structure": {"cell": {"a": 5.644, "c": 24.98}, "sites": [["Ta", "6c", 0, 0, 0.1271], ["W", "6c", 0, 0, 0.3843], ["O", "6c", 0, 0, 0.3153], ["O", "9d", 0.5, 0, 0.5], ["O", "18h", 0.1611, 0.8389, 0.0754]], "relaxed_in": "r²SCAN+rVV10", "starting_structure": "a calculated one from the Open Quantum Materials Database"}, "ground_state": {"method": "r²SCAN+rVV10", "program": "dft", "energy_above_hull_meV_per_atom": 58, "magnetic_order": "none"}, "notes_on_the_results": {"notes": ["The Born charges, as means over directions and each element's atoms, are 8.52 for Ta, 4.80 for W and −2.42 for O.", "The lines are at their harmonic, transverse frequencies, and a negative one is imaginary. Stability away from Γ wasn't calculated. Only some are described one by one, mostly the strongest. Intensities are areas, averaged over directions and for a mole of the formula as it's written. A relative one has the largest as 100. Brackets give the direction of the field that is absorbed. Only the main shares of the kinetic energy are given. A line with no motion named may still stretch bonds.", "The lowest vibration at Γ, at 23i cm⁻¹, is too near zero to tell whether the crystal would distort."]}, "run_times": {"this_property": ["r²SCAN+rVV10 finite-difference Γ-point phonons with their ground state (15 atoms, 49 k-points): 4.4 min on 16 vCPUs (AMD EPYC).", "r²SCAN DFPT permittivity and Born charges with their ground state (15 atoms, 49 k-points, 64-point k-mesh for the field's response in a reduced basis): 71 s on 16 vCPUs (AMD EPYC).", "Together these used 89 vCPU-minutes."]}}